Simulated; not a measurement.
{"formula": "CoTi(PO4)2", "space_group": "P1", "property": "refractive index and optical absorption", "method": {"name": "r²SCAN+U by independent particles, moved to HSE06's gap, without excitons, local fields, phonons or spin–orbit coupling", "program": "dft", "known_error": "We have no test on magnets, and in our tests on 54 other crystals with direct gaps over 1.2 eV, it missed the refractive index measured below the gap by 3% on average."}, "notes": ["In a magnet one shift for all transitions is crude, and those within an ion's own shell, which colour many such crystals, are missing.", "The onsets share the error of HSE06's gap. In our tests on 44 magnetic insulators of 3d metals, HSE06 missed the measured gap, mostly an edge of absorption, by 0.7 eV on average, and was usually too wide.", "The remaining notes are on the crystal's structure and ground state.", "In our tests on oxides, the gap in r²SCAN with a U missed measured ones by 0.5 eV on average, and was about as often too wide as too narrow.", "r²SCAN+U can choose the wrong magnetic order, or give one to a crystal that really has none.", "With a U, an order of the d orbitals can distort a crystal far more than it really does."], "caution": "The crystal's structure or ground state is in some doubt; see the notes after the results.", "structure": {"cell": {"a": 8.444, "b": 8.447, "c": 8.456, "alpha": 60.84, "beta": 60.92, "gamma": 60.99}, "sites": [["Co", "1a", 0, 0, 0], ["Co", "1a", 0.1379, 0.1357, 0.1435], ["Co", "1a", 0.4976, 0.4983, 0.5022], ["Ti", "1a", 0.352, 0.3504, 0.3541], ["Ti", "1a", 0.6425, 0.6416, 0.6455], ["Ti", "1a", 0.8555, 0.8529, 0.8571], ["P", "1a", 0.0437, 0.7431, 0.457], ["P", "1a", 0.2446, 0.5403, 0.953], ["P", "1a", 0.4551, 0.0416, 0.7476], ["P", "1a", 0.542, 0.9498, 0.2463], ["P", "1a", 0.7444, 0.4529, 0.0467], ["P", "1a", 0.9494, 0.2437, 0.5439], ["O", "1a", 0.0431, 0.8989, 0.2655], ["O", "1a", 0.0847, 0.7391, 0.9443], ["O", "1a", 0.1153, 0.309, 0.4958], ["O", "1a", 0.1854, 0.3874, 0.9809], ["O", "1a", 0.2415, 0.5832, 0.4436], ["O", "1a", 0.2637, 0.0396, 0.9042], ["O", "1a", 0.31, 0.4926, 0.1185], ["O", "1a", 0.39, 0.9784, 0.1852], ["O", "1a", 0.4069, 0.571, 0.7559], ["O", "1a", 0.441, 0.2396, 0.5878], ["O", "1a", 0.4937, 0.1148, 0.3127], ["O", "1a", 0.5184, 0.8875, 0.6628], ["O", "1a", 0.5702, 0.7524, 0.4091], ["O", "1a", 0.5839, 0.439, 0.2436], ["O", "1a", 0.6178, 0.9963, 0.8138], ["O", "1a", 0.6614, 0.5164, 0.891], ["O", "1a", 0.7407, 0.9417, 0.0864], ["O", "1a", 0.752, 0.4052, 0.5746], ["O", "1a", 0.8113, 0.6148, 0.0023], ["O", "1a", 0.8891, 0.6585, 0.52], ["O", "1a", 0.8999, 0.2607, 0.0469], ["O", "1a", 0.9423, 0.0823, 0.7417], ["O", "1a", 0.9762, 0.1845, 0.3915], ["O", "1a", 0.9986, 0.8087, 0.6199]], "relaxed_in": "r²SCAN+U (U = 2.3 eV on Co and 1.4 eV on Ti)", "starting_structure": "a calculated one from the Materials Project"}, "values": {"refractive_index_at_long_wavelengths": 1.85, "electronic_permittivity": 3.43, "refractive_index_at_589_nm": 1.92, "refractive_index_at_589_nm_by_polarisation": {"at 51° from c": 1.9, "at 56° from a": 1.91, "at 33° from b": 1.94}, "birefringence_at_long_wavelengths": 0.028, "birefringence_at_589_nm": 0.036, "abbe_number": null, "onset_of_direct_absorption_at_1_per_μm_eV": 2.64, "onset_above_band_gap_eV": 0.21, "onset_of_direct_absorption_at_10_per_μm_eV": 4.18, "direct_absorption_at_589_nm_per_μm": 0, "efficiency_of_an_ideal_solar_cell_0.5_μm_thick_by_direct_absorption_percent": 7.1}, "ground_state": {"method": "r²SCAN+U", "program": "dft", "energy_above_hull_meV_per_atom": 22, "magnetic_order": "ferrimagnetic", "kind_of_order_is_decided_in_this_method": false}, "notes_on_the_results": {"notes": ["Every transition is moved up by 0.77 eV, which makes the least direct gap 2.47 eV, as in HSE06. The band gap in HSE06 is 2.44 eV, and without phonons nothing is absorbed between the two.", "The transition across r²SCAN+U's least direct gap, at Γ, is forbidden or nearly so: its Kane energy 2|p|²/m is under 0.01 eV. The first transition at that point whose mean Kane energy is 1 eV or more lies 1.70 eV higher.", "Some polarisation reaches 1 per μm at 2.61 eV, and each has done so by 2.80 eV. But they don't all reach it at once until 3.57 eV.", "Up to 9 eV, the mean ε₂, smoothed by 0.1 eV, has peaks of 0.27 at 2.9 eV, 2.8 at 5.1 eV and 2.0 at 7.8 eV.", "The mean index rises by 0.0688 from 656 to 486 nm, for an Abbe number of 13.3, which doesn't count, since the crystal absorbs at or near those wavelengths.", "Sunlight (AM1.5G) offers 7.0 mA/cm² above the band gap of 2.44 eV, of which a film 500 nm thick on a mirror, with no reflection at its front, absorbs 3.6. With only the radiative loss of a perfect absorber with that gap, a film's efficiency would be 7.1%.", "The remaining notes are on the crystal's structure and ground state.", "The crystal's structure is within 0.1 Å of space group R3.", "The crystal's relaxation began in space group R3 with 36 atoms in the primitive cell, and didn't keep that symmetry.", "The magnetic order is undecided, since the lowest states are too close to rank with confidence."]}, "run_times": {"this_property": ["HSE06 single point with band energies (36 atoms, 3×3×3 k-mesh, bands at 7 k-points, spin-polarised): 4.3 min on 32 vCPUs (Intel Xeon).", "r²SCAN+U single point with independent-particle optics (36 atoms, 144 k-points, 36-point k-mesh for the optics, 260 bands, k·p interpolation between the k-points, spin-polarised): 5.5 min on 16 vCPUs (Intel Xeon).", "r²SCAN+U single point with independent-particle optics (36 atoms, 144 k-points, 1 k-point for the optics, 79 empty bands, spin-polarised): 14 min on 16 vCPUs (Intel Xeon).", "Together these used 7.5 vCPU-hours."]}}